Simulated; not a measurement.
{"material": "amorphous Fe₇₇P₂₃", "nominal_atomic_percent": {"Fe": 77.0, "P": 23.0}, "how_its_cells_were_made": "The learned potential PET-OMat-S 1.0 cooled 4 melts of about 100 atoms (starting temperature 1400 to 1600 K) at 15 to 18 K/ps, with its pressure corrected to DFT's, to 45% of their starting temperature, and then to 300 K in a few ps. VASP, in r²SCAN at one k-point, with collinear spin from a ferromagnetic start, then relaxed each glass's atoms and volume at 0 K. So fast a quench leaves more disorder than a real glass has, and the composition may really crystallise or unmix.", "cell": "Number 4 of 4. One cell's values scatter about the glass's.", "atoms_in_the_cell": {"Fe": 79, "P": 24}, "structure": {"method": "A learned potential's quench, relaxed in r²SCAN by VASP.", "cubic_cell_side_angstrom": 10.686, "positions_angstrom": {"Fe": [[5.41, 2.27, 4.01], [4.24, 7.26, 7.69], [1.26, 9.65, 5.52], [8.45, 3.11, 3.8], [4.32, 4.19, 2.04], [6.47, 6.06, 1.56], [3.75, 4.81, 4.63], [3.82, 10.5, 1.32], [2.06, 8.49, 7.51], [2.83, 2.45, 7.69], [8.21, 5.54, 3.07], [2.9, 1.94, 2.62], [6.34, 7.79, 3.64], [6.92, 2.52, 6.14], [2.72, 6.93, 5.5], [9.1, 6.21, 0.72], [7.84, 10.1, 0.8], [0.47, 7.17, 5.22], [7.37, 1.74, 2.02], [10.0, 1.91, 1.96], [8.66, 7.19, 5.02], [6.4, 1.4, 10.47], [9.62, 3.13, 6.33], [0.76, 1.62, 6.54], [3.45, 4.9, 7.3], [7.97, 9.29, 7.29], [9.05, 8.48, 9.52], [5.94, 3.92, 0.05], [3.92, 9.15, 5.9], [10.38, 8.75, 3.68], [4.24, 6.65, 2.83], [8.02, 9.52, 4.32], [6.49, 7.32, 8.58], [10.12, 5.02, 4.49], [3.82, 2.16, 0.02], [8.28, 3.84, 0.98], [10.31, 7.94, 7.38], [0.26, 2.74, 4.1], [6.11, 10.43, 2.81], [1.75, 6.2, 3.16], [2.17, 0.45, 9.25], [6.57, 7.74, 6.07], [10.64, 10.23, 7.99], [7.77, 2.69, 8.72], [9.89, 0.6, 4.37], [10.36, 10.57, 10.58], [0.94, 8.43, 9.68], [0.85, 6.22, 0.73], [5.58, 8.58, 1.22], [6.44, 0.68, 7.86], [9.88, 5.57, 6.8], [6.1, 5.11, 4.17], [6.24, 9.59, 9.69], [6.13, 10.41, 5.47], [8.27, 8.11, 2.23], [1.4, 4.5, 5.75], [10.38, 3.85, 10.5], [4.45, 1.08, 6.45], [10.41, 6.19, 9.22], [1.95, 3.85, 1.17], [8.45, 0.22, 9.08], [10.44, 4.41, 2.19], [5.94, 5.18, 6.6], [4.92, 6.73, 10.47], [3.74, 8.94, 9.66], [10.44, 1.94, 8.75], [5.33, 2.89, 8.34], [1.13, 10.56, 2.51], [0.06, 8.44, 1.28], [2.87, 2.53, 5.07], [8.76, 0.87, 6.65], [1.37, 1.46, 0.74], [1.1, 4.24, 8.17], [3.57, 4.37, 9.83], [2.48, 6.57, 9.4], [2.2, 8.55, 3.57], [2.86, 8.05, 1.22], [3.7, 0.17, 4.1], [7.77, 5.39, 9.55]], "P": [[8.31, 6.98, 7.49], [1.52, 0.89, 4.44], [4.56, 0.6, 9.24], [2.01, 3.97, 3.43], [3.09, 5.82, 0.93], [10.17, 6.71, 2.83], [1.39, 6.33, 7.32], [8.81, 1.74, 0.03], [4.77, 3.32, 6.06], [9.52, 10.26, 2.31], [1.81, 9.89, 0.43], [4.33, 8.96, 3.04], [7.26, 7.63, 0.05], [6.56, 3.88, 2.4], [9.76, 9.4, 5.79], [5.08, 1.67, 1.8], [9.48, 4.14, 8.43], [8.01, 4.65, 5.52], [5.41, 5.26, 8.77], [1.79, 2.85, 9.77], [7.59, 1.11, 4.37], [2.46, 0.04, 7.06], [5.6, 9.22, 7.49], [4.85, 6.73, 5.23]]}}, "density": {"method": "The volume that VASP's r²SCAN gave after the learned potential's quench.", "known_error": "Against 31 measured amorphous metals it was 3% high on average, and its root-mean-square error in a change was 9%.", "g_per_cm3": 7.02}}